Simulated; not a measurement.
{"material": "GaN/In₀.₃₁₂₅Al₀.₆₈₇₅N on GaN(0001)", "family": "junctions of wurtzite nitrides and oxides", "design": {"substrate": "GaN", "face": "0001", "first": "GaN", "second": "In0.3125Al0.6875N"}, "junction": "GaN/In₀.₃₁₂₅Al₀.₆₈₇₅N on GaN(0001)", "substrate": "GaN", "face": "0001", "method": "VASP 6.6.1, with our DFT code for larger cells. Each layer is strained to the substrate's lattice and relaxed in r²SCAN+rVV10. Its band edges are HSE06's, plus the shift that spin–orbit coupling gives the valence edge in r²SCAN. A superlattice of the two, relaxed in r²SCAN, lines them up. An alloy's conduction edge is the centre of its lowest unfolded valley. For the second layer, our DFT code then relaxed the small cell and several random ones of 256 atoms in r²SCAN+rVV10, under the same strain, and calculated their levels in HSE06. The random cells' mean edges take the place of the small cell's. They are lined up with that cell by the mean potential at their atoms. The two programs' energies are matched at the small cell's highest filled and lowest empty levels, and our DFT code's unfolded weights are scaled to match VASP's in the small cell. The superlattice, the spin–orbit shift and the structures that are shown are the small cell's.", "check_against_measurements": {"summary": "Against ten measured wurtzite junctions, all with GaN or ZnO as one side, changes in the barrier for holes were worse than predicting none. That comes from ScAlN on GaN, which missed a second-hand value (Jin et al., 2020, as quoted by Lonergan et al., 2026) by 0.79 eV. Our DFT code gives the same barrier within 0.01, and the cause is unchecked. Scandium was left out of these rules after that was seen. The other nine missed by 0.07 on average, where their measured barriers average only 0.11 and none is over 0.25, so they miss the bar too. Of four barriers for electrons, two came out at about half the measured value, and one at over twice it. Larger barriers are unchecked, and the gaps weren't scored.", "properties": {"barrier for electrons": {"bar": "missed, with only four measured junctions against the six needed, which were 0.18 eV off on barriers that average 0.33", "least_change_taken_as_resolved": "0.35 eV"}, "barrier for holes": {"bar": "missed, with an error in a change of 0.25 eV, or 0.09 without one junction with scandium, where predicting no change has 0.17 and the bar is half of that", "least_change_taken_as_resolved": "0.35 eV"}}, "failed": {"barrier for holes, counting one junction with scandium, which was then left out of the family": "an error in a change of 0.25 eV, against a bar of 0.09 and 0.17 for predicting no change"}}, "limits": "The atoms are at rest and the interfaces abrupt. Each layer is taken as coherent and uniform, whether or not it could be grown so. This method's gaps are mostly too small, by up to about 0.3 eV in cubic III–V compounds, 0.5 in cubic II–VI ones and 0.9 in ZnO, so it can close a narrow gap that is really open. On this polar face the layers' polarisation gives them fields. The barriers are the steps at the interfaces, without those. In the second layer, the small cell lines indium up in a chain, which tends to lift and split its top valence levels. That is why the edges are from larger cells. The splitting and the structures that are shown, the superlattice's too, have the chain, and aren't the random alloy's. The random cells' standard errors are only from the scatter between them, and their edges aren't known to have converged with their size. In the second layer, the highest level of some random cells is a tail state with little of Γ's weight, and their band itself lies lower. The line-up is the mean over two cuts of the alloy's cell, of which the first is shown. The check against measurements was made without the larger cells, so it doesn't test that step.", "definition": "A barrier is the step in energy that a carrier meets in passing from the first layer into the second, as the mean of the superlattice's two interfaces. For electrons it is the second layer's conduction edge less the first's, and for holes the first layer's valence edge less the second's.", "barriers_eV": {"HSE06": {"electrons": -0.2, "holes": 0.177}, "HSE06 with spin–orbit coupling": {"electrons": -0.2, "holes": 0.181}}, "alignment_as_calculated": "of type II, with electrons in the second layer and holes in the first, whose edges lie 3.02 eV apart, though its smaller barrier is near enough to zero for the method's error to change the type", "fields_along_0001_in_the_superlattices_layers_MV_per_cm": [0.9, -0.2], "first_layer": {"material": "GaN", "cell": "four atoms", "unstrained_a_by_Vegards_law_A": 3.182, "mean_strain_in_plane_percent": 0.0, "strain_along_growth_axis_percent": -0.0, "mean_tensile_stress_in_plane_GPa": 0.0, "mean_bond_lengths_A": {"Ga–N": 1.947}, "band_gap_eV": {"HSE06": 3.224, "HSE06 with spin–orbit coupling": 3.223}, "HSE06_valleys_above_conduction_edge_eV": {"Γ": [-0.0], "U": [2.18, 2.18, 2.18], "K": [3.11], "M": [3.15, 3.15, 3.15]}, "r2SCAN_splitting_of_top_two_valence_bands_eV": 0.004, "structure_before_relaxing": {"cell_A": [[3.182, 0.0, 0.0], [-1.591, 2.756, 0.0], [0.0, 0.0, 5.181]], "symbols": ["Ga", "N", "Ga", "N"], "positions_A": [[0.0, 1.837, 1.295], [0.0, 1.837, 3.238], [1.591, 0.919, 3.886], [1.591, 0.919, 0.648]]}, "structure_after_relaxing": {"cell_A": [[3.182, 0.0, 0.0], [-1.591, 2.756, 0.0], [0.0, 0.0, 5.181]], "symbols": ["Ga", "N", "Ga", "N"], "positions_A": [[0.0, 1.837, 1.291], [0.0, 1.837, 3.243], [1.591, 0.919, 3.881], [1.591, 0.919, 0.652]]}}, "second_layer": {"material": "In0.3125Al0.6875N", "cell": "one special quasirandom structure of 32 atoms, and 12 random cells of 256 for its edges", "unstrained_a_by_Vegards_law_A": 3.24, "mean_strain_in_plane_percent": -1.79, "strain_along_growth_axis_percent": 1.56, "mean_tensile_stress_in_plane_GPa": -6.6, "mean_bond_lengths_A": {"Al–N": 1.904, "In–N": 2.098}, "band_gap_eV": {"HSE06": 3.202, "HSE06 with spin–orbit coupling": 3.204}, "standard_errors_of_the_random_cells_mean_eV": {"valence_edge": 0.03, "conduction_edge": 0.014, "gap": 0.041}, "small_cells_HSE06_valleys_above_its_own_conduction_edge_eV": {"Γ": [0.0], "U": [1.99, 1.97, 1.98], "K": [2.48], "M": [2.93, 2.83, 2.87]}, "small_cells_r2SCAN_splitting_of_top_two_valence_bands_by_strain_and_its_low_symmetry_eV": 0.048, "small_cells_own_highest_level_above_the_valence_edge_eV": 0.285, "structure_before_relaxing": {"cell_A": [[6.364, 0.0, 0.0], [-3.182, 5.511, 0.0], [0.0, 0.0, 10.517]], "symbols": ["In", "N", "Al", "N", "In", "N", "Al", "N", "In", "N", "Al", "N", "Al", "N", "Al", "N", "Al", "N", "In", "N", "Al", "N", "Al", "N", "In", "N", "Al", "N", "Al", "N", "Al", "N"], "positions_A": [[0.0, 1.837, 1.315], [0.0, 1.837, 3.287], [1.591, 0.919, 3.944], [1.591, 0.919, 0.657], [0.0, 1.837, 6.573], [0.0, 1.837, 8.545], [1.591, 0.919, 9.203], [1.591, 0.919, 5.916], [-1.591, 4.593, 1.315], [-1.591, 4.593, 3.287], [0.0, 3.674, 3.944], [0.0, 3.674, 0.657], [-1.591, 4.593, 6.573], [-1.591, 4.593, 8.545], [0.0, 3.674, 9.203], [0.0, 3.674, 5.916], [3.182, 1.837, 1.315], [3.182, 1.837, 3.287], [4.773, 0.919, 3.944], [4.773, 0.919, 0.657], [3.182, 1.837, 6.573], [3.182, 1.837, 8.545], [4.773, 0.919, 9.203], [4.773, 0.919, 5.916], [1.591, 4.593, 1.315], [1.591, 4.593, 3.287], [3.182, 3.674, 3.944], [3.182, 3.674, 0.657], [1.591, 4.593, 6.573], [1.591, 4.593, 8.545], [3.182, 3.674, 9.203], [3.182, 3.674, 5.916]]}, "structure_after_relaxing": {"cell_A": [[6.364, 0.0, 0.0], [-3.182, 5.511, 0.0], [0.0, 0.0, 10.566]], "symbols": ["In", "N", "Al", "N", "In", "N", "Al", "N", "In", "N", "Al", "N", "Al", "N", "Al", "N", "Al", "N", "In", "N", "Al", "N", "Al", "N", "In", "N", "Al", "N", "Al", "N", "Al", "N"], "positions_A": [[0.009, 1.85, 1.301], [0.125, 1.922, 3.47], [1.629, 0.939, 4.003], [1.72, 0.966, 0.509], [0.05, 1.833, 6.659], [-0.001, 1.821, 8.774], [1.614, 0.907, 9.206], [1.754, 0.856, 5.891], [-1.614, 4.586, 1.371], [-1.599, 4.587, 3.526], [0.012, 3.693, 4.078], [-0.025, 3.708, 0.419], [-1.575, 4.604, 6.581], [-1.602, 4.602, 8.51], [-0.013, 3.692, 9.158], [0.016, 3.816, 5.956], [3.161, 1.853, 1.224], [3.048, 1.931, 3.179], [4.719, 0.939, 4.03], [4.633, 0.986, 0.528], [3.177, 1.831, 6.654], [3.162, 1.834, 8.541], [4.733, 0.914, 9.197], [4.655, 0.846, 6.135], [1.605, 4.571, 1.31], [1.595, 4.445, 3.44], [3.168, 3.646, 4.045], [3.195, 3.531, 0.451], [1.594, 4.579, 6.652], [1.594, 4.582, 8.562], [3.185, 3.658, 9.139], [3.186, 3.655, 5.988]]}}, "superlattice_before_relaxing": {"cell_A": [[6.364, 0.0, 0.0], [-3.182, 5.511, 0.0], [0.0, 0.0, 31.391]], "symbols": ["Ga", "N", "Ga", "N", "Ga", "N", "Ga", "N", "Ga", "N", "Ga", "N", "Ga", "N", "Ga", "N", "Ga", "N", "Ga", "N", "Ga", "N", "Ga", "N", "Ga", "N", "Ga", "N", "Ga", "N", "Ga", "N", "Ga", "N", "Ga", "N", "Ga", "N", "Ga", "N", "Ga", "N", "Ga", "N", "Ga", "N", "Ga", "N", "In", "N", "Al", "N", "In", "N", "Al", "N", "In", "N", "Al", "N", "Al", "N", "Al", "N", "Al", "N", "In", "N", "Al", "N", "Al", "N", "In", "N", "Al", "N", "Al", "N", "Al", "N", "In", "N", "Al", "N", "In", "N", "Al", "N", "Al", "N", "In", "N", "In", "N", "Al", "N"], "positions_A": [[0.0, 1.837, 1.291], [-0.0, 1.837, 3.243], [1.591, 0.919, 3.881], [1.591, 0.919, 0.652], [0.0, 1.837, 6.471], [-0.0, 1.837, 8.423], [1.591, 0.919, 9.062], [1.591, 0.919, 5.833], [0.0, 1.837, 11.652], [-0.0, 1.837, 13.604], [1.591, 0.919, 14.243], [1.591, 0.919, 11.014], [-1.591, 4.593, 1.291], [-1.591, 4.593, 3.243], [-0.0, 3.674, 3.881], [0.0, 3.674, 0.652], [-1.591, 4.593, 6.471], [-1.591, 4.593, 8.423], [-0.0, 3.674, 9.062], [0.0, 3.674, 5.833], [-1.591, 4.593, 11.652], [-1.591, 4.593, 13.604], [-0.0, 3.674, 14.243], [0.0, 3.674, 11.014], [3.182, 1.837, 1.291], [3.182, 1.837, 3.243], [4.773, 0.919, 3.881], [4.773, 0.919, 0.652], [3.182, 1.837, 6.471], [3.182, 1.837, 8.423], [4.773, 0.919, 9.062], [4.773, 0.919, 5.833], [3.182, 1.837, 11.652], [3.182, 1.837, 13.604], [4.773, 0.919, 14.243], [4.773, 0.919, 11.014], [1.591, 4.593, 1.291], [1.591, 4.593, 3.243], [3.182, 3.674, 3.881], [3.182, 3.674, 0.652], [1.591, 4.593, 6.471], [1.591, 4.593, 8.423], [3.182, 3.674, 9.062], [3.182, 3.674, 5.833], [1.591, 4.593, 11.652], [1.591, 4.593, 13.604], [3.182, 3.674, 14.243], [3.182, 3.674, 11.014], [0.009, 1.85, 16.844], [0.125, 1.922, 19.012], [1.629, 0.939, 19.546], [1.72, 0.966, 16.052], [0.05, 1.833, 22.202], [-0.001, 1.821, 24.316], [1.614, 0.907, 24.749], [1.754, 0.856, 21.434], [-1.614, 4.586, 16.914], [-1.599, 4.587, 19.069], [0.012, 3.693, 19.621], [-0.025, 3.708, 15.961], [-1.575, 4.604, 22.123], [-1.602, 4.602, 24.052], [-0.013, 3.692, 24.7], [0.016, 3.816, 21.498], [3.161, 1.853, 16.767], [3.048, 1.931, 18.722], [4.719, 0.939, 19.572], [4.633, 0.986, 16.07], [3.177, 1.831, 22.197], [3.162, 1.834, 24.083], [4.733, 0.914, 24.739], [4.655, 0.846, 21.678], [1.605, 4.571, 16.853], [1.595, 4.445, 18.983], [3.168, 3.646, 19.588], [3.195, 3.531, 15.994], [1.594, 4.579, 22.194], [1.594, 4.582, 24.105], [3.185, 3.658, 24.682], [3.186, 3.655, 21.53], [0.009, 1.85, 27.409], [0.125, 1.922, 29.578], [1.629, 0.939, 30.111], [1.72, 0.966, 26.618], [-1.614, 4.586, 27.48], [-1.599, 4.587, 29.635], [0.012, 3.693, 30.187], [-0.025, 3.708, 26.527], [3.161, 1.853, 27.332], [3.048, 1.931, 29.288], [4.719, 0.939, 30.138], [4.633, 0.986, 26.636], [1.605, 4.571, 27.418], [1.595, 4.445, 29.548], [3.168, 3.646, 30.154], [3.195, 3.531, 26.56]]}, "superlattice_after_relaxing": {"cell_A": [[6.364, 0.0, 0.0], [-3.182, 5.511, 0.0], [0.0, 0.0, 31.391]], "symbols": ["Ga", "N", "Ga", "N", "Ga", "N", "Ga", "N", "Ga", "N", "Ga", "N", "Ga", "N", "Ga", "N", "Ga", "N", "Ga", "N", "Ga", "N", "Ga", "N", "Ga", "N", "Ga", "N", "Ga", "N", "Ga", "N", "Ga", "N", "Ga", "N", "Ga", "N", "Ga", "N", "Ga", "N", "Ga", "N", "Ga", "N", "Ga", "N", "In", "N", "Al", "N", "In", "N", "Al", "N", "In", "N", "Al", "N", "Al", "N", "Al", "N", "Al", "N", "In", "N", "Al", "N", "Al", "N", "In", "N", "Al", "N", "Al", "N", "Al", "N", "In", "N", "Al", "N", "In", "N", "Al", "N", "Al", "N", "In", "N", "In", "N", "Al", "N"], "positions_A": [[0.034, 1.848, 1.312], [0.019, 1.841, 3.252], [1.595, 0.913, 3.89], [1.615, 0.936, 0.592], [0.002, 1.837, 6.453], [0.0, 1.838, 8.397], [1.591, 0.919, 9.029], [1.594, 0.914, 5.829], [-0.003, 1.827, 11.615], [-0.006, 1.82, 13.564], [1.602, 0.922, 14.193], [1.588, 0.918, 10.97], [-1.588, 4.6, 1.255], [-1.588, 4.597, 3.214], [0.002, 3.678, 3.876], [0.008, 3.675, 0.634], [-1.585, 4.591, 6.466], [-1.588, 4.59, 8.406], [0.003, 3.672, 9.041], [0.001, 3.676, 5.819], [-1.598, 4.595, 11.606], [-1.605, 4.599, 13.548], [-0.008, 3.673, 14.144], [0.001, 3.671, 10.989], [3.172, 1.849, 1.339], [3.177, 1.844, 3.269], [4.782, 0.917, 3.864], [4.778, 0.923, 0.819], [3.188, 1.835, 6.453], [3.184, 1.836, 8.396], [4.775, 0.916, 9.029], [4.778, 0.917, 5.813], [3.181, 1.834, 11.598], [3.18, 1.832, 13.531], [4.753, 0.929, 14.215], [4.773, 0.916, 10.97], [1.604, 4.568, 1.311], [1.601, 4.581, 3.251], [3.193, 3.68, 3.888], [3.188, 3.655, 0.602], [1.593, 4.593, 6.453], [1.59, 4.591, 8.397], [3.181, 3.673, 9.031], [3.189, 3.676, 5.827], [1.595, 4.597, 11.616], [1.598, 4.603, 13.566], [3.184, 3.656, 14.183], [3.178, 3.673, 10.973], [0.015, 1.844, 16.946], [0.123, 1.916, 19.095], [1.628, 0.929, 19.599], [1.713, 0.978, 16.124], [0.049, 1.831, 22.221], [-0.005, 1.821, 24.33], [1.613, 0.908, 24.75], [1.755, 0.852, 21.476], [-1.601, 4.587, 16.956], [-1.6, 4.582, 19.115], [0.007, 3.693, 19.672], [-0.018, 3.674, 16.03], [-1.578, 4.601, 22.152], [-1.608, 4.603, 24.068], [-0.017, 3.695, 24.7], [0.013, 3.817, 21.54], [3.158, 1.85, 16.841], [3.04, 1.924, 18.781], [4.71, 0.931, 19.618], [4.644, 0.996, 16.168], [3.176, 1.832, 22.222], [3.158, 1.838, 24.098], [4.727, 0.914, 24.74], [4.653, 0.845, 21.716], [1.595, 4.571, 16.91], [1.59, 4.439, 19.037], [3.165, 3.644, 19.629], [3.191, 3.527, 16.106], [1.594, 4.578, 22.22], [1.593, 4.582, 24.12], [3.181, 3.659, 24.693], [3.185, 3.653, 21.562], [0.003, 1.851, 27.361], [0.12, 1.926, 29.505], [1.605, 0.959, 30.08], [1.722, 0.968, 26.607], [-1.613, 4.595, 27.468], [-1.594, 4.601, 29.617], [0.008, 3.675, 30.144], [-0.03, 3.719, 26.518], [3.156, 1.855, 27.323], [3.044, 1.931, 29.271], [4.731, 0.956, 30.107], [4.621, 0.987, 26.626], [1.597, 4.577, 27.406], [1.584, 4.457, 29.532], [3.166, 3.654, 30.095], [3.192, 3.536, 26.566]]}, "run_times": ["r²SCAN+rVV10 relaxation of the 32-atom cell in our DFT code (32 atoms): 37 s on 16 vCPUs (Intel Xeon).", "HSE06 levels of the 32-atom cell in our DFT code (32 atoms): 17 s on 16 vCPUs (AMD EPYC).", "r²SCAN+rVV10 relaxation of a random cell of 256 atoms in our DFT code, 12 runs (256 atoms): 102 to 631 s each on 32 vCPUs (AMD EPYC, Intel Xeon).", "HSE06 levels of a random cell of 256 atoms in our DFT code, 6 runs (256 atoms): 110 to 306 s each on 32 vCPUs (AMD EPYC, Intel Xeon).", "HSE06 levels of a random cell of 256 atoms in our DFT code, 6 runs (256 atoms): 15 to 17 s each on one H100."]}